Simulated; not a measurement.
{"series": "Ions by the loss of Me from MMe(NMe2)3, in the gas", "what_changes": "the central atom, M", "about": "These values are gathered from the members' own records, and the series may have further members that aren't given here. A pair of members is compared in the methods that have both. The methods disagree on it if two put it in opposite orders, each by more than any stated margin, and it's otherwise too close to tell if one is within that margin. Signs are counted likewise. A percentage is null where the mean size is within the margin. Agreement between methods doesn't show that they're right.", "quantities": [{"quantity": "the threshold at 0 K of dissociative attachment, with the electron on what is lost, in eV", "methods_and_checks": ["A threshold is the least energy that an electron has to bring for the parts at rest, with no barrier or resonance calculated, and a negative one means that the step gives out energy. Single points in PySCF, in a triple-zeta basis with diffuse functions (quadruple zeta for CCSD(T)), on ωB97X-D3(BJ) structures, with a shared spin–orbit shift and, unless the value is vertical, zero-point energy. A member may never have been made. Each ion has the lowest form that any start reached. Other isomers weren't searched for, and may lie lower. Thresholds of attachment aren't checked against measurements."], "members": [{"member": "e⁻ + SiMe(NMe2)3 → Si(NMe2)3 + CH3⁻", "ωB97M-V": 3.99, "PBE0-D3(BJ)": 3.85, "r²SCAN-D4": 3.69, "B2GP-PLYP-D3(BJ)": 3.9}, {"member": "e⁻ + SnMe(NMe2)3 → Sn(NMe2)3 + CH3⁻", "ωB97M-V": 2.67, "PBE0-D3(BJ)": 2.59, "r²SCAN-D4": 2.31, "B2GP-PLYP-D3(BJ)": 2.64}], "agreement": {"margin": 0.05, "all methods": {"on_each_member's_sign": {"agree": 2, "disagree": 0}, "on_each_pair's_order": {"agree": 1, "disagree": 0}}, "PBE0-D3(BJ) against ωB97M-V": {"on_each_member's_sign": {"agree": 2, "disagree": 0}, "on_each_pair's_order": {"agree": 1, "disagree": 0}, "mean_difference": -0.11, "mean_absolute_difference_as_percent_of_the_mean_size": 3.3, "mean_absolute_difference_in_changes_between_members_as_percent_of_their_mean_size": 4.5}, "r²SCAN-D4 against ωB97M-V": {"on_each_member's_sign": {"agree": 2, "disagree": 0}, "on_each_pair's_order": {"agree": 1, "disagree": 0}, "mean_difference": -0.33, "mean_absolute_difference_as_percent_of_the_mean_size": 9.9, "mean_absolute_difference_in_changes_between_members_as_percent_of_their_mean_size": 4.5}, "B2GP-PLYP-D3(BJ) against ωB97M-V": {"on_each_member's_sign": {"agree": 2, "disagree": 0}, "on_each_pair's_order": {"agree": 1, "disagree": 0}, "mean_difference": -0.06, "mean_absolute_difference_as_percent_of_the_mean_size": 1.8, "mean_absolute_difference_in_changes_between_members_as_percent_of_their_mean_size": 4.5}}}, {"quantity": "the threshold at 0 K of dissociative ionisation, in eV", "methods_and_checks": ["A threshold is the least energy that an electron has to bring for the parts at rest, with no barrier or resonance calculated, and a negative one means that the step gives out energy. Single points in PySCF, in a triple-zeta basis with diffuse functions (quadruple zeta for CCSD(T)), on ωB97X-D3(BJ) structures, with a shared spin–orbit shift and, unless the value is vertical, zero-point energy. A member may never have been made. Each ion has the lowest form that any start reached. Other isomers weren't searched for, and may lie lower. The check that follows covers only the members that are marked as within it. On 16 measured thresholds of dissociative ionisation (of halomethanes, three hydrides and three carbonyls), ωB97M-V is off by a mean of 0.25 eV (2.1%), which passes the limit of 3% that was set beforehand, as do its trends."], "members": [{"member": "e⁻ + SiMe(NMe2)3 → Si(NMe2)3⁺ + CH3 + 2 e⁻", "ωB97M-V": 8.82, "PBE0-D3(BJ)": 8.76, "r²SCAN-D4": 8.58, "B2GP-PLYP-D3(BJ)": 8.66}, {"member": "e⁻ + SnMe(NMe2)3 → Sn(NMe2)3⁺ + CH3 + 2 e⁻", "ωB97M-V": 9.0, "PBE0-D3(BJ)": 8.86, "r²SCAN-D4": 8.7, "B2GP-PLYP-D3(BJ)": 8.82}], "agreement": {"margin": 0.05, "all methods": {"on_each_member's_sign": {"agree": 2, "disagree": 0}, "on_each_pair's_order": {"agree": 1, "disagree": 0}}, "PBE0-D3(BJ) against ωB97M-V": {"on_each_member's_sign": {"agree": 2, "disagree": 0}, "on_each_pair's_order": {"agree": 1, "disagree": 0}, "mean_difference": -0.1, "mean_absolute_difference_as_percent_of_the_mean_size": 1.1, "mean_absolute_difference_in_changes_between_members_as_percent_of_their_mean_size": 44.4}, "r²SCAN-D4 against ωB97M-V": {"on_each_member's_sign": {"agree": 2, "disagree": 0}, "on_each_pair's_order": {"agree": 1, "disagree": 0}, "mean_difference": -0.27, "mean_absolute_difference_as_percent_of_the_mean_size": 3.0, "mean_absolute_difference_in_changes_between_members_as_percent_of_their_mean_size": 33.3}, "B2GP-PLYP-D3(BJ) against ωB97M-V": {"on_each_member's_sign": {"agree": 2, "disagree": 0}, "on_each_pair's_order": {"agree": 1, "disagree": 0}, "mean_difference": -0.17, "mean_absolute_difference_as_percent_of_the_mean_size": 1.9, "mean_absolute_difference_in_changes_between_members_as_percent_of_their_mean_size": 11.1}}}, {"quantity": "the threshold at 0 K of dissociative attachment, with the electron on what remains, in eV", "methods_and_checks": ["A threshold is the least energy that an electron has to bring for the parts at rest, with no barrier or resonance calculated, and a negative one means that the step gives out energy. Single points in PySCF, in a triple-zeta basis with diffuse functions (quadruple zeta for CCSD(T)), on ωB97X-D3(BJ) structures, with a shared spin–orbit shift and, unless the value is vertical, zero-point energy. A member may never have been made. Each ion has the lowest form that any start reached. Other isomers weren't searched for, and may lie lower. Thresholds of attachment aren't checked against measurements."], "members": [{"member": "e⁻ + SiMe(NMe2)3 → Si(NMe2)3⁻ + CH3", "ωB97M-V": 2.91, "PBE0-D3(BJ)": 2.88, "r²SCAN-D4": 2.69, "B2GP-PLYP-D3(BJ)": 2.93}, {"member": "e⁻ + SnMe(NMe2)3 → Sn(NMe2)3⁻ + CH3", "ωB97M-V": 0.42, "PBE0-D3(BJ)": 0.41, "r²SCAN-D4": 0.12, "B2GP-PLYP-D3(BJ)": 0.37}], "agreement": {"margin": 0.05, "all methods": {"on_each_member's_sign": {"agree": 2, "disagree": 0}, "on_each_pair's_order": {"agree": 1, "disagree": 0}}, "PBE0-D3(BJ) against ωB97M-V": {"on_each_member's_sign": {"agree": 2, "disagree": 0}, "on_each_pair's_order": {"agree": 1, "disagree": 0}, "mean_difference": -0.02, "mean_absolute_difference_as_percent_of_the_mean_size": 1.2, "mean_absolute_difference_in_changes_between_members_as_percent_of_their_mean_size": 0.8}, "r²SCAN-D4 against ωB97M-V": {"on_each_member's_sign": {"agree": 2, "disagree": 0}, "on_each_pair's_order": {"agree": 1, "disagree": 0}, "mean_difference": -0.26, "mean_absolute_difference_as_percent_of_the_mean_size": 15.6, "mean_absolute_difference_in_changes_between_members_as_percent_of_their_mean_size": 3.2}, "B2GP-PLYP-D3(BJ) against ωB97M-V": {"on_each_member's_sign": {"agree": 2, "disagree": 0}, "on_each_pair's_order": {"agree": 1, "disagree": 0}, "mean_difference": -0.015, "mean_absolute_difference_as_percent_of_the_mean_size": 2.1, "mean_absolute_difference_in_changes_between_members_as_percent_of_their_mean_size": 2.8}}}]}